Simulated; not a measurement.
{"formula": "SrCaZnGa", "space_group": "Amm2", "property": "relaxed structure and formation energy", "method": {"name": "r²SCAN", "program": "dft", "known_error": "On alloys and other crystals with few anions or none in our tests, it missed measured formation enthalpies by 0.05 eV per atom and volumes by 1.5% on average. Its competing phases and elements may have used any of our builds. Put on one zero, their energies agreed within 0.13 meV per atom in nine of ten, but about one magnetic run in fifty ended in another state."}, "notes": ["The hull is built from a list of measured and predicted phases of these elements, in the same method. Most of those were relaxed by a learned potential and then loosely by DFT, which in a few left the potential's cell as it was.", "The states at the Fermi level are averaged over about 0.1 eV.", "The formation energy is relative to fcc Sr (ferromagnetic in r²SCAN, unlike the real metal; the moments lower that metal by about 8 meV per Sr atom), fcc Ca, hcp Zn and α-Ga.", "Our list of phases has no other structure of this formula, so none was compared."], "values": {"formation_energy_eV_per_atom": -0.341, "energy_above_hull_meV_per_atom": 48, "cohesive_energy_eV_per_atom": 2.39, "band_gap_eV": 0.0, "states_at_fermi_level_per_eV_per_atom": 0.76, "unenhanced_sommerfeld_coefficient_mJ_per_K2_per_mol_of_atoms": 1.78, "density_g_per_cm3": 3.84, "volume_Å3_per_atom": 28.44, "magnetic_order": "none", "dimensions_of_bonding": 3, "is_polar": true, "nearest_neighbours_Å": {"Zn–Ga": 2.67, "Ca–Zn": 3.09, "Sr–Zn": 3.3}, "neighbours": {"Sr": "4 Zn at 3.30 Å, 3 Ga (2 at 3.31 and 1 at 3.44 Å) and 4 Ca at 4.00 Å", "Ca": "3 Zn (2 at 3.09 and 1 at 3.74 Å), 4 Ga at 3.20 Å and 4 Sr at 4.00 Å", "Zn": "2 Ga at 2.67 Å (117° apart), 3 Ca (2 at 3.09 and 1 at 3.74 Å) and 4 Sr at 3.30 Å", "Ga": "2 Zn at 2.67 Å (117° apart), 4 Ca at 3.20 Å and 3 Sr (2 at 3.31 and 1 at 3.44 Å)"}, "lowest_mixture_of_other_formulas": [{"formula": "Sr8Ga7", "space_group": "P2_13", "share_of_atoms": 0.43, "formation_energy_eV_per_atom": -0.481, "structure_is_from": "the Materials Project"}, {"formula": "CaZn2", "space_group": "Imma", "share_of_atoms": 0.375, "formation_energy_eV_per_atom": -0.318, "structure_is_from": "the Materials Project"}, {"formula": "Ca28Ga11", "space_group": "Imm2", "share_of_atoms": 0.174, "formation_energy_eV_per_atom": -0.362, "structure_is_from": "the Materials Project"}, {"formula": "Sr", "share_of_atoms": 0.02}], "energy_above_that_mixture_meV_per_atom": 48}, "structure": {"cell": {"a": 4.545, "b": 4.162, "c": 12.028}, "sites": [["Sr", "2a", 0, 0, 0], ["Ca", "2b", 0.5, 0, 0.2876], ["Zn", "2b", 0.5, 0, 0.5982], ["Ga", "2a", 0, 0, 0.7144]], "relaxed_in": "r²SCAN", "before_relaxation": {"source": "a calculated one from the Alexandria database", "space_group": "Amm2", "cell": {"a": 4.633, "b": 4.114, "c": 12.051}, "sites": [["Sr", "2a", 0, 0, 0], ["Ca", "2b", 0.5, 0, 0.2906], ["Zn", "2b", 0.5, 0, 0.5958], ["Ga", "2a", 0, 0, 0.7172]]}}, "notes_on_the_results": {"notes": ["DFT reaches this structure both by itself and after a learned potential has taken the relaxation's first steps. No distortion of lower symmetry was looked for, except any that an order of spins or orbitals brings, so the crystal may be unstable against one.", "No moments survive from a start with parallel spins."]}, "run_times": {"relaxation_and_ground_state": ["The learned potential PET-MAD, first guess at the structure, which DFT may not use (4 atoms): 10 s on 4 vCPUs (Intel Xeon).", "r²SCAN single point, 4 runs (4 atoms): from 8 s (270 k-points, light settings) to 15 s (72 k-points, spin-polarised) on 4 vCPUs (AMD EPYC), summing to 50 s.", "r²SCAN relaxation, 3 runs (4 atoms): from 17 s (420 k-points, spin-polarised, 9 steps) to 21 s (1,920 k-points, 5 steps) on 16 vCPUs (AMD EPYC), summing to 58 s.", "r²SCAN relaxation, 2 runs (4 atoms): 8 s (144 k-points, 5 steps) and 15 s (324 k-points, 3 steps) on 4 vCPUs (AMD EPYC).", "r²SCAN single point with band energies (4 atoms, 420 k-points, bands at 318 k-points): 19 s on 4 vCPUs (AMD EPYC).", "Together these used 22 vCPU-minutes."]}}